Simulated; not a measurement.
{"step": "Al(CH3)2* → Al(CH3)* + CH3*", "face": "Al₃Sc(111)", "about": "Part of a network of reactions for the thermal atomic layer deposition of Al3Sc on itself. The slab was cut from the crystal at rev-vdW-DF2's lattice (a = 4.094 Å), and is 7.3 Å thick, with its lowest 50% of atoms held and Al and Sc outermost. In rev-vdW-DF2 it had the lowest surface energy of 9 endings of 5 low-index faces that aren't polar, each in its smallest cell, at chemical potentials midway between those of the film's equilibria with its two neighbouring solids. In rev-vdW-DF2's tests of this slab with Cl, CO and an adatom, a finer k-mesh than the energies' moved an energy of adsorption by up to 0.03 eV (2.3%), a wider cell (where the site was the same) by 0.04 eV (2.8%), and more held layers by 0.11 eV (7.6%), where the percentages are of those energies' mean size.", "method": "Plane-wave PAW DFT in our DFT code. rev-vdW-DF2 made the structures and vibrations, from starts that learned potentials proposed, and r²SCAN+rVV10, optB88-vdW and RPBE are single points on those structures. optB88-vdW is close kin to rev-vdW-DF2, so their agreement shows little, and RPBE has no dispersion, so it binds large fragments too weakly. A star marks what is adsorbed. Each fragment is alone in its cell on a clean face, where a film that grows is crowded and rough. Energies are electronic, with no zero-point energy unless they say so. The slab is Al48Sc16, with its lowest 32 atoms held, in a cell of 1.16 nm² by 25 Å, with a dipole correction. Its k-mesh is 2×2 shifted for structures and 3×3 shifted for energies, which are extrapolated from a Gaussian smearing of 0.2 eV. Each energy had a search for lower electronic states. rev-vdW-DF2's also tested for a magnet, and the other methods have spin only where it found one. Wavenumbers are with the slab held still, so by the reduced mass the stretch of a bond to one of its atoms is too low, by up to about half where that atom is much the lighter. Reactants and products are each at their lowest found, and apart, from runs that aren't among those timed here. Atoms count as bonded within 1.22 times the sum of their covalent radii plus 0.1 Å, and hollows of different stacking aren't told apart.", "search": "The learned potential PET-MAD began 18 scans and 40 guesses with the bonds half made, and refined the lowest, which it also tried at 24 other places. Another learned potential climbed from 32 copies of the lowest tops. DFT tried 4 of the lowest paths, and a lower one may exist. Moves between sites and conformers are taken to be faster than the step. One calculator jumped between all these structures, which is the likely cause of any warning on its trajectory's energy.", "known_errors": ["Against 15 barriers of small molecules on Ru, Rh, Ir and NiAl, derived from measurements (three are those of functionals that match molecular beams, one of them RPBE), the mean absolute error was 0.41 eV (46% of the mean size) in rev-vdW-DF2, 0.50 (55%) in r²SCAN+rVV10, 0.35 (39%) in optB88-vdW and 0.16 (18%) in RPBE. On average rev-vdW-DF2 put the 7 from the gas 0.56 eV (77%) too low, the 5 splittings on the surface 0.29 eV (31%) too low and the 3 recombinations 0.28 eV (22%) too high. In rev-vdW-DF2, 29 differences between them of over 0.2 eV (0.87 on average) were 58% off, and 86% had the right sign. So rev-vdW-DF2 missed our pass mark (0.2 eV and 25%, with differences under 50% off and 85% right in sign). RPBE met it. Trends between faces are barely tested. No measured case had a halogen, a precursor or a large ligand, or was on Mo or a silicide.", "In all 26 whole reactions that were checked against tabulated enthalpies (of metal halides, carbonyls and RuO₄), all four methods put the way from the gaseous precursor to the film too far uphill, by a mean 1.6 to 1.9 eV a molecule (47% to 57% of the mean size). Their spread doesn't show this error, and how it's shared among the steps is unknown.", "A random 162 steps were searched again on PET-MAD alone, about three times as hard and from another seed. In rev-vdW-DF2 its top was over 0.1 eV lower (about 14% of a typical barrier) in 24, and that much higher in 11. Only 10 of the lower ones were converged saddles that lead to the products, and those were at most 0.5 eV lower.", "As a test of the program alone, VASP made r²SCAN+rVV10 single points on the same structures for 1099 steps of smaller fragments without spin. Its barriers differed from our DFT code's by a mean 0.004 eV (0.6% of their mean size), and by at most 0.03."], "outcome": "The top is a saddle that was converged on DFT's forces, with a negative curvature along its mode. DFT relaxations from its two sides gave the structures before and after it. Those could stop at 0.05 eV/Å, so either may be a shelf and no true minimum.", "top_above_the_reactants_eV": {"rev-vdW-DF2": 0.84, "r²SCAN+rVV10": 0.79, "optB88-vdW": 0.87, "RPBE": 0.89, "range": "0.10 eV, 12% of their mean size (0.08 eV without RPBE)"}, "reaction_energy_eV": {"rev-vdW-DF2": 0.06, "r²SCAN+rVV10": -0.02, "optB88-vdW": 0.08, "RPBE": 0.09, "range": "0.11 eV, of values near zero (0.10 eV without RPBE)", "signs": "too near zero to tell"}, "rates": {"about": "By transition-state theory, at kT/h over the highest in free energy of the top and the two sides, with no tunnelling, diffusion or count of equivalent paths. Where two fragments meet, a constant is per site, and is to be multiplied by both coverages. The adsorbate's atoms vibrate harmonically on a rigid slab, with imaginary modes and those under 50 cm⁻¹ raised to that, which understates the entropy of what is loosely bound.", "°C": [200, 300, 400], "forward": {"rev-vdW-DF2_zero_point_change_to_the_top_eV": -0.03, "rev-vdW-DF2_prefactor_over_the_top_at_300_°C_per_s": "2.2e+12", "log10_rate_constant_per_s": {"rev-vdW-DF2": [3.7, 5.2, 6.3], "r²SCAN+rVV10": [4.1, 5.6, 6.6], "optB88-vdW": [3.3, 4.9, 6.0], "RPBE": [3.2, 4.8, 5.9], "range": [0.9, 0.8, 0.7], "range_without_RPBE": [0.8, 0.7, 0.6]}}, "backward": {"rev-vdW-DF2_zero_point_change_to_the_top_eV": -0.02, "rev-vdW-DF2_prefactor_over_the_top_at_300_°C_per_s": "1.9e+12", "log10_rate_constant_per_s": {"rev-vdW-DF2": [4.2, 5.6, 6.6], "r²SCAN+rVV10": [3.8, 5.3, 6.3], "optB88-vdW": [4.1, 5.5, 6.5], "RPBE": [4.0, 5.4, 6.5], "range": [0.4, 0.3, 0.3], "range_without_RPBE": [0.4, 0.3, 0.3]}}}, "in_rev-vdW-DF2": {"apart": {"Al(CH3)2*": "Al to 2 Al and 1 Sc; C to 1 Sc", "Al(CH3)*": "Al to 3 Al", "CH3*": "C to 1 Al and 1 Sc; H to 1 Sc"}, "along_the_path": {"before": {"eV_against_the_top_on_the_structures_mesh": -0.89, "parting_Al1–C6_Å": 2.02, "bonded": "Al to 2 Al and 1 Sc; C to 1 Sc"}, "top": {"eV_against_the_top_on_the_structures_mesh": 0.0, "parting_Al1–C6_Å": 2.23, "bonded": "Al to 3 Al; C to 1 Al"}, "after": {"eV_against_the_top_on_the_structures_mesh": -0.28, "parting_Al1–C6_Å": 3.84, "bonded": "Al to 2 Al and 1 Sc; C to 1 Al and 1 Sc; H to 1 Sc"}}, "at_the_top": {"bonds_to_the_slab_Å": {"Al1–Al(s)": [2.55, 2.67, 2.68], "C6–Al(s)": [2.34]}, "own_bonds_Å": {"Al1–C2": 1.97, "C2–H3": 1.1, "C2–H4": 1.1, "C2–H5": 1.1, "Al1–C6": 2.23, "C6–H7": 1.12, "C6–H8": 1.1, "C6–H9": 1.11}, "bader_charge_e": "not given, as its basins were doubtful", "work_function_eV": {"clean": 4.43, "with_it": 4.08}, "largest_move_of_a_slab_atom_Å": 0.29, "wavenumbers_cm-1": "16i 62 84 115 134 164 168 249 264 336 536 620 624 641 666 1171 1229 1329 1393 1394 1407 2788 2886 2925 2927 3000 3012", "structure_Å": "Al1 0.00 0.00 1.80; C2 0.71 0.11 3.63; H3 0.56 -0.82 4.18; H4 0.23 0.93 4.19; H5 1.80 0.31 3.61; C6 -2.18 -0.40 2.06; H7 -2.91 0.45 2.06; H8 -2.78 -1.33 2.12; H9 -1.74 -0.34 3.07; Al(s) 0.00 1.59 -0.19; Al(s) 1.45 -1.18 -0.11; Al(s) -1.52 -1.25 -0.02"}}, "run_times": ["a search for a fragment's poses with the learned potential PET-MAD (73 atoms): 582 s on 16 vCPUs (AMD EPYC).", "a search for a step's saddles with the learned potential PET-MAD (73 atoms): 963 s on 16 vCPUs (AMD EPYC).", "rev-vdW-DF2 search for a saddle and its ends in our DFT code, with the learned potential PET-MAD choosing the steps, 2 runs (73 atoms): 568 to 744 s each on 16 vCPUs (AMD EPYC).", "rev-vdW-DF2 relaxation of a slab in our DFT code (64 atoms): 17 s on 16 vCPUs (AMD EPYC).", "rev-vdW-DF2 single point on a slab in our DFT code, with a search for lower electronic states, 3 runs (64 to 73 atoms): 14 to 207 s each on 16 vCPUs (AMD EPYC, Intel Xeon).", "r²SCAN+rVV10 single point on a slab in our DFT code, with a search for lower electronic states, 2 runs (64 to 73 atoms): 59 to 138 s each on 16 vCPUs (AMD EPYC).", "optB88-vdW single point on a slab in our DFT code, with a search for lower electronic states, 2 runs (64 to 73 atoms): 23 to 49 s each on 16 vCPUs (AMD EPYC).", "RPBE single point on a slab in our DFT code, with a search for lower electronic states, 2 runs (64 to 73 atoms): 12 to 32 s each on 16 vCPUs (AMD EPYC).", "searches for saddles and their ends with a learned potential, and not DFT (73 atoms): 33 s on one shared H100.", "rev-vdW-DF2 force constants of an adsorbate by finite differences in our DFT code, 2 runs (73 atoms): 276 to 384 s each on 16 vCPUs (AMD EPYC)."]}